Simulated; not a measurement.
{"formula": "La4Bi2O", "space_group": "I4/mmm", "property": "relaxed structure and formation energy", "method": {"name": "r²SCAN+rVV10", "program": "our DFT code", "known_error": "On compounds with a large volume per atom in our tests, it missed measured formation enthalpies by 0.06 eV per atom and volumes by 1.7% on average. Its competing phases and elements may have used one too. Put on one zero, their energies agreed within 0.13 meV per atom in nine of ten, but about one magnetic run in fifty ended in another state."}, "notes": ["A learned potential took the relaxation's first steps, and DFT finished it. No distortion of lower symmetry was looked for, except any that an order of spins or orbitals brings, so the crystal may be unstable against one.", "The values with spin–orbit coupling rest on a further run, with no atom moved. All the others leave it out. In our tests on six compounds, our DFT code and VASP differed by 0.01 eV per atom on average in the coupling's effect on the formation energy.", "The hull is built from a list of measured and predicted phases of these elements, in the same method. Most of those were relaxed by a learned potential and then loosely by DFT, which in a few left the potential's cell as it was.", "Without spin–orbit coupling, which lowers free atoms of Tl, Pb, Bi and Po, the cohesive energy is too high.", "The states at the Fermi level are averaged over about 0.1 eV.", "A label such as La1 counts that element's sites, in the structure's order.", "The formation energy is relative to double hcp La, rhombohedral Bi and O₂ molecules.", "Our list of phases has no other structure of this formula, so none was compared."], "structure": {"cell": {"a": 4.799, "c": 18.054}, "sites": [["La", "4c", 0, 0.5, 0], ["La", "4e", 0, 0, 0.1762], ["Bi", "4e", 0, 0, 0.3607], ["O", "2a", 0, 0, 0]], "relaxed_in": "r²SCAN+rVV10", "before_relaxation": {"source": "a calculated one from the Alexandria database", "space_group": "I4/mmm", "cell": {"a": 4.841, "c": 18.018}, "sites": [["La", "4c", 0, 0.5, 0], ["La", "4e", 0, 0, 0.1742], ["Bi", "4e", 0, 0, 0.3599], ["O", "2a", 0, 0, 0]]}}, "values": {"formation_energy_eV_per_atom": -1.61, "energy_above_hull_meV_per_atom": 81, "cohesive_energy_eV_per_atom": 5.16, "band_gap_eV": 0.0, "states_at_fermi_level_per_eV_per_atom": 0.64, "unenhanced_sommerfeld_coefficient_mJ_per_K2_per_mol_of_atoms": 1.51, "density_g_per_cm3": 7.9, "volume_Å3_per_atom": 29.7, "magnetic_order": "none", "formation_energy_with_spin_orbit_eV_per_atom": -1.592, "band_gap_with_spin_orbit_eV": 0.0, "states_at_fermi_level_with_spin_orbit_per_eV_per_atom": 0.65, "dimensions_of_bonding": 3, "is_polar": false, "nearest_neighbours_Å": {"La–O": 2.4, "La–Bi": 3.33}, "neighbours": {"La1": "2 O at 2.40 Å (180° apart), 8 La (4 at 3.39 and 4 at 3.98 Å) and 4 Bi at 3.48 Å", "La2": "1 O at 3.18 Å, 5 Bi (1 at 3.33 and 4 at 3.46 Å) and 4 La at 3.98 Å", "Bi": "9 La (1 at 3.33, 4 at 3.46 and 4 at 3.48 Å)", "O": "6 La (4 at 2.40 and 2 at 3.18 Å)"}, "lowest_mixture_of_other_formulas": [{"formula": "La2Bi", "space_group": "I4/mmm", "share_of_atoms": 0.5, "formation_energy_eV_per_atom": -0.93, "structure_is_from": "the Materials Project"}, {"formula": "La9Bi5O5", "space_group": "P4/n", "share_of_atoms": 0.452, "formation_energy_eV_per_atom": -2.381, "structure_is_by_analogy": true}, {"formula": "LaO", "space_group": "Fm-3m", "share_of_atoms": 0.048, "formation_energy_eV_per_atom": -3.13, "structure_is_from": "the Materials Project"}], "energy_above_that_mixture_meV_per_atom": 81}, "notes_on_the_results": {"notes": ["No lower state came from starting with parallel or opposed spins. The first, coarse run had moments, which died in the relaxation."]}, "run_times": {"relaxation_and_ground_state": ["The learned potential PET-MAD, first guess at the structure, which DFT may not use (7 atoms): 10 s on 4 vCPUs (AMD EPYC).", "Our DFT code, r²SCAN+rVV10 single point, 8 runs (7 atoms): from 13 s (243 k-points, light settings) to 30 s (243 k-points, spin-polarised, light settings) on 4 vCPUs (AMD EPYC), summing to 2.7 min.", "Our DFT code, r²SCAN+rVV10 single point, 4 runs (14 atoms, 100 k-points, spin-polarised, light settings): 9 to 13 s each on 16 vCPUs (AMD EPYC), summing to 46 s.", "Our DFT code, r²SCAN+rVV10 relaxation, 2 runs (7 atoms, 243 k-points, spin-polarised, 7 steps): 21 s each on 16 vCPUs (AMD EPYC).", "Our DFT code, r²SCAN+rVV10 single point with band energies (7 atoms, 243 k-points, bands at 127 k-points): 12 s on 16 vCPUs (AMD EPYC).", "Our DFT code, r²SCAN+rVV10 single point with density of states (7 atoms, 147 k-points, 1,176-point k-mesh for the density of states): 8 s on 16 vCPUs (AMD EPYC).", "Our DFT code, r²SCAN+rVV10+SOC single point with density of states (7 atoms, 147 k-points, 1,176-point k-mesh for the density of states): 24 s on 16 vCPUs (AMD EPYC).", "Together these used 47 vCPU-minutes."]}}